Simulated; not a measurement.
{"formula": "CuAl", "space_group": "Pmma", "property": "relaxed structure and formation energy", "method": {"name": "r²SCAN", "program": "dft", "known_error": "On alloys and other crystals with few anions or none in our tests, it missed measured formation enthalpies by 0.05 eV per atom and volumes by 1.5% on average. Its competing phases and elements may have used one too. Put on one zero, their energies agreed within 0.13 meV per atom in nine of ten, but about one magnetic run in fifty ended in another state."}, "notes": ["A learned potential took the relaxation's first steps, and DFT finished it. No distortion of lower symmetry was looked for, except any that an order of spins or orbitals brings, so the crystal may be unstable against one.", "The hull is built from a list of measured and predicted phases of these elements, in the same method. Most of those were relaxed by a learned potential and then loosely by DFT, which in a few left the potential's cell as it was.", "In our tests the cohesive energies of 22 transition metals missed by 0.4 eV per atom on average, and a compound carries its elements' errors in proportion.", "The states at the Fermi level are averaged over about 0.1 eV.", "The formation energy is relative to fcc Cu and fcc Al."], "structure": {"cell": {"a": 4.291, "b": 2.718, "c": 4.456}, "sites": [["Cu", "2e", 0.25, 0, 0.1839], ["Al", "2f", 0.25, 0.5, 0.6958]], "relaxed_in": "r²SCAN", "before_relaxation": {"source": "a calculated one from the Alexandria database", "space_group": "Pmma", "cell": {"a": 4.397, "b": 2.718, "c": 4.502}, "sites": [["Cu", "2e", 0.25, 0, 0.1836], ["Al", "2f", 0.25, 0.5, 0.6929]]}}, "values": {"formation_energy_eV_per_atom": -0.201, "energy_above_hull_meV_per_atom": 36, "cohesive_energy_eV_per_atom": 3.94, "band_gap_eV": 0.0, "states_at_fermi_level_per_eV_per_atom": 0.17, "unenhanced_sommerfeld_coefficient_mJ_per_K2_per_mol_of_atoms": 0.41, "density_g_per_cm3": 5.79, "volume_Å3_per_atom": 12.99, "magnetic_order": "none", "dimensions_of_bonding": 3, "is_polar": false, "nearest_neighbours_Å": {"Cu–Al": 2.56}, "neighbours": {"Cu": "8 Al (2 at 2.56, 4 at 2.60 and 2 at 2.65 Å) and 4 Cu (2 at 2.70 and 2 at 2.72 Å) [anticuboctahedron]", "Al": "8 Cu (2 at 2.56, 4 at 2.60 and 2 at 2.65 Å) and 4 Al (2 at 2.72 and 2 at 2.77 Å) [anticuboctahedron]"}, "lowest_mixture_of_other_formulas": [{"formula": "Cu11Al9", "space_group": "C2/m", "share_of_atoms": 0.769, "formation_energy_eV_per_atom": -0.23, "structure_is_by_analogy": true}, {"formula": "CuAl2", "space_group": "Fm-3m", "share_of_atoms": 0.231, "formation_energy_eV_per_atom": -0.211, "structure_is_from": "the Materials Project"}], "energy_above_that_mixture_meV_per_atom": 24}, "measured": ["Measured on CuAl (C2/m): band gap 0 eV (metallic, no gap).", "Measured on CuAl (body-centered orthorhombic): band gap 0 eV (metallic, no gap).", "Measured on CuAl (body-centered orthorhombic): density 5.13 g/cm³.", "Measured on CuAl (η, C2/m): density 5.31 g/cm³.", "Measured on AlCu (η2, C2/m): formation enthalpy -39.9 kJ/mol.", "Measured on CuAl (C2/m): formation enthalpy -9.8 kcal/mol, or -0.212 eV/atom (298 K).", "Measured on AlCu (C2/m): volume 14.03 Å³/atom (diffraction)."], "notes_on_the_results": {"notes": ["The crystal lies 36 meV per atom above another structure of this formula, a measured one (COD 9017528) in space group C2/m. That structure has a formation energy of −0.238 eV per atom and 13.7 Å³ per atom, and is listed with 10 atoms in its primitive cell. On its own mesh of k-points, that structure's gap is zero in r²SCAN.", "No lower state came from starting with parallel spins.", "Its electrons could fill whole bands, but these overlap the next by at least 1.69 eV."]}, "run_times": {"relaxation_and_ground_state": ["The learned potential PET-MAD, first guess at the structure, which DFT may not use (4 atoms): 12 s on 4 vCPUs (Intel Xeon).", "r²SCAN single point, 4 runs (4 atoms): from 3 s (600 k-points, light settings) to 5 s (600 k-points, spin-polarised, light settings) on 4 vCPUs (AMD EPYC), summing to 17 s.", "r²SCAN relaxation (4 atoms, 756 k-points, 8 steps): 9 s on 4 vCPUs (AMD EPYC).", "r²SCAN relaxation (4 atoms, 3,960 k-points, 7 steps): 15 s on 16 vCPUs (AMD EPYC).", "r²SCAN single point with band energies (4 atoms, 840 k-points, bands at 624 k-points): 10 s on 4 vCPUs (Intel Xeon).", "Together these used 7.2 vCPU-minutes."]}}